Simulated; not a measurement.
{"formula": "ErCrTeO6", "space_group": "P-31c", "property": "effective masses", "method": {"name": "r²SCAN+U without spin–orbit coupling or phonons, as the bare bands' conductivity masses, averaged over each edge's carriers at 300 K", "program": "Our DFT code and BoltzTraP2 26.3.1"}, "notes": ["A carrier's mass is the harmonic mean over directions.", "The distance to the next band is the least at one k-point, among the states within 0.1 eV of the edge.", "The masses are averaged over magnetic domains.", "Real 4f levels, which are left out, can lie within the gap, and then take the place of a band edge.", "The moments are held in their order, which a real crystal may have lost at 300 K. Another order, even of nearly the same energy, can halve or double a heavy mass.", "These masses can depend strongly on the U, and with the same U two codes differed by a quarter in one of our tests. Real carriers in such a crystal may hop as small polarons, which are left out.", "The remaining notes are on the crystal's structure and ground state.", "Er is calculated as trivalent, with its 4f electrons held in the core, so their moment and levels are left out. Its PAW file is pslibrary's, regenerated with an added f projector that was set by agreement with VASP.", "In our tests on oxides, the gap in r²SCAN with a U missed measured ones by 0.5 eV on average, and was about as often too wide as too narrow.", "The ground state's values with spin–orbit coupling are our DFT code's without it, plus the changes that VASP finds in r²SCAN+U, since our DFT code can't add it with our PAW files that hold 4f electrons in the core.", "r²SCAN+U can choose the wrong magnetic order, or give one to a crystal that really has none."], "caution": "Some of these results are doubtful; see the notes after them.", "structure": {"cell": {"a": 5.108, "c": 9.597}, "sites": [["Er", "2b", 0, 0, 0], ["Cr", "2c", "1/3", "2/3", 0.25], ["Te", "2d", "2/3", "1/3", 0.25], ["O", "12i", 0.009, 0.3633, 0.639]], "relaxed_in": "r²SCAN+U (U = 1 eV on Cr)", "starting_structure": "a calculated one from the Materials Project"}, "values": {"electron_mass_mₑ": 0.87, "electron_masses_by_direction_mₑ": {"in the ab plane": 0.8, "along c": 1.0}, "electron_density_of_states_mass_mₑ": 0.82, "effective_density_of_conduction_states_at_300_K_per_cm3": 1.9e+19, "distance_to_the_next_conduction_band_of_its_spin_eV": 0.05, "hole_mass_mₑ": 4.4, "hole_masses_by_direction_mₑ": {"in the ab plane": 4.0, "along c": 5.4}, "hole_density_of_states_mass_mₑ": 5.4, "effective_density_of_valence_states_at_300_K_per_cm3": 3.1e+20, "distance_to_the_next_valence_band_of_its_spin_eV": 0.0}, "ground_state": {"method": "r²SCAN+U", "program": "our DFT code", "energy_above_hull_meV_per_atom": 0, "magnetic_order_without_4f_moments": "antiferromagnetic"}, "notes_on_the_results": {"notes": ["The magnetic cell is twice as large as the crystal's primitive cell. That folds the bands, so the next band can be the same one, brought from another wavevector.", "The remaining notes are on the crystal's structure and ground state.", "Learned potentials relaxed some other structures of this formula and put them higher, and DFT didn't calculate them, so one may still be lower."], "on_the_method": {"known_error": "We have no test on magnets or on bands as narrow as its holes', whose masses depend strongly on the functional and the U, and whose real carriers often hop as small polarons."}}, "run_times": {"this_property": ["Our DFT code, r²SCAN+U single point with band energies, 5 runs (36 atoms, 128 k-points, spin-polarised): from 79 s (bands at 46 k-points) to 2.8 min (bands at 320 k-points) on 16 vCPUs (AMD EPYC), summing to 11 min.", "BoltzTraP2, band interpolation and Boltzmann transport (36 atoms, 20 bands, 371 irreducible k-points): 10 s on 4 vCPUs (AMD EPYC).", "Together these used 2.9 vCPU-hours."]}}